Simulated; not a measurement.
{"formula": "CsClO2", "space_group": "Cmcm", "property": "orbital make-up of the electronic states", "method": {"name": "r²SCAN, with Löwdin's projections of the states", "program": "our DFT code", "known_error": "In our tests on 61 crystals, our DFT code and VASP agreed within 0.05 eV on a centre and 1 point on a share nine times in ten, but another choice of orbitals often changes a share by 10 to 60% of itself, and typically moves a centre by 0.1 eV, or by 0.3 for an early metal's d and 0.7 for a metal's p."}, "notes": ["Our DFT code projects the states on free atoms' orbitals, made orthogonal by Löwdin's method, and our own script averages over energy, so counts and shares are approximate.", "A shell's centre is the mean energy of the middle 80% of its filled states, over all its element's atoms, and its marks are the means around their 10% and 90% points. Its count includes its share of the bonds, so a formally empty shell has one too.", "What a shell has below the lowest energy that is counted, as in the 2s bands of N, O and F, is left out, so its count can be short.", "Energies are from the valence-band top, and states are counted down to −12 eV, or −17 for Cs 5p. A shell may have gaps between its marks, so its centre is a mean and needn't be a level. Weight in a distant band can pull a mark far out, and the centre too.", "The shares of the highest filled and the lowest empty state are means over any states that are degenerate with them. Those within 0.3 eV can differ, since a flatter band nearby can outweigh that state.", "The rest of the states lies in shells that aren't named, such as most elements' outer s, or in no orbital, as between the atoms. Most metals' empty p shells aren't projected on, so their neighbours' counts and shares take in part of that weight.", "The empty d shell of Cs isn't projected on, so the other atoms' shares take in part of that weight.", "These states are calculated without spin–orbit coupling, which would split Cs 5p.", "The remaining notes are on the crystal's structure and ground state.", "The gap in r²SCAN is typically 20 to 30% too narrow, by our tests."], "values": {"filled_shells": {"Cs 5p": {"electrons_per_atom": 6.0, "centre_eV": -7.84, "lower_mark_eV": -8.4, "upper_mark_eV": -6.8}, "Cl 3p": {"electrons_per_atom": 3.5, "centre_eV": -6.09, "lower_mark_eV": -8.0, "upper_mark_eV": -0.4}, "O 2p": {"electrons_per_atom": 4.7, "centre_eV": -3.67, "lower_mark_eV": -7.6, "upper_mark_eV": -0.9}}, "shares_within_0.3_eV_of_the_valence_band_top_percent": {"O 2p": 63, "Cl 3p": 34, "the rest": 3}, "shares_within_0.3_eV_of_the_conduction_band_bottom_percent": {"O 2p": 33, "Cl 3p": 31, "the rest": 36}, "shares_of_the_highest_filled_state_percent": {"O 2p": 63, "Cl 3p": 34, "the rest": 3}, "shares_of_the_lowest_empty_state_percent": {"O 2p": 35, "Cl 3p": 29, "the rest": 36}}, "structure": {"cell": {"a": 6.571, "b": 6.642, "c": 8.469}, "sites": [["Cs", "4a", 0, 0, 0], ["Cl", "4c", 0, 0.4667, 0.25], ["O", "8g", 0.1951, 0.3298, 0.25]], "relaxed_in": "r²SCAN", "starting_structure": "a calculated one from the Materials Project"}, "ground_state": {"method": "r²SCAN", "program": "our DFT code", "energy_above_hull_meV_per_atom": 358, "magnetic_order": "none"}, "notes_on_the_results": {"notes": ["The highest energy at which Cs 5p holds most of the states is −7.65 eV, with no empty range between that and the next filled states."]}, "run_times": {"this_property": ["Our DFT code, r²SCAN single point with density of states (8 atoms, 108 k-points, 1,008-point k-mesh for the density of states): 7 s on 16 vCPUs (AMD EPYC)."]}}